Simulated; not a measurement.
{"formula": "TiP2O6F2", "space_group": "P-3m1", "property": "lattice thermal conductivity", "of": {"temperature_K": 300}, "method": {"name": "harmonic phonons by finite displacements in r²SCAN+rVV10", "program": "Our DFT code for the forces and phonopy 4.13 for the interpolation, with our own scripts for the force constants and sums", "known_error": "In our tests of r²SCAN, 11 of 136 crystals with a measured structure had an imaginary mode, and in 7 crystals whose lowest mode was at 20i to 73i cm⁻¹, VASP's lay within 9 cm⁻¹ of it."}, "notes": ["The remaining notes are on the crystal's structure and ground state.", "The gap in r²SCAN+rVV10 is typically 20 to 30% too narrow, by our tests."], "caution": "Some of these results are doubtful; see the notes after them.", "structure": {"cell": {"a": 5.239, "c": 5.78}, "sites": [["Ti", "1a", 0, 0, 0], ["P", "2d", "1/3", "2/3", 0.2616], ["O", "6i", 0.173, 0.827, 0.1934], ["F", "2d", "1/3", "2/3", 0.5293]], "relaxed_in": "r²SCAN+rVV10", "starting_structure": "a calculated one, made by putting other elements into a structure from the Materials Project or the Crystallography Open Database and relaxing it with the learned potential PET-OMat"}, "values": {"conductivity_W_per_m_K": null}, "ground_state": {"method": "r²SCAN+rVV10", "program": "our DFT code", "energy_above_hull_meV_per_atom": 0, "magnetic_order": "none"}, "notes_on_the_results": {"notes": ["No conductivity was calculated, since the Boltzmann equation needs every phonon to be real.", "There are imaginary modes at 4 of the 4 wavevectors that were calculated. The lowest calculated mode is 47i cm⁻¹ at Γ. It has 100% of its kinetic energy on O, and moves the atoms mostly perpendicular to c. O moves furthest. So the crystal would distort at 0 K, unless zero-point motion prevents it. Heat can make such a structure stable, which harmonic phonons can't show."]}, "run_times": {"this_property": ["Our DFT code, r²SCAN+rVV10 single point (11 atoms, 144 k-points): 10 s on 4 vCPUs (AMD EPYC).", "Our DFT code, r²SCAN+rVV10 single point, 37 runs: from 6 s (11 atoms, 144 k-points) to 16 s (22 atoms, 72 k-points) on 16 vCPUs (AMD EPYC), summing to 6.7 min.", "Our DFT code, r²SCAN DFPT permittivity and Born charges with their ground state (11 atoms, 5×5×5 k-mesh, further k-points of its own for the field's response): 12 s on 16 vCPUs (AMD EPYC).", "phonopy, phonon spectrum and thermal properties from given force constants (11 atoms): 8 s on 4 vCPUs (Intel Xeon).", "phonopy, phonon density of states from given force constants (11 atoms): 4 s on 4 vCPUs (Intel Xeon).", "Together these used 1.9 vCPU-hours."]}}